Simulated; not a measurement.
{"title": "Selective deposition: RuO₄ [ruthenium tetroxide] on a layer of the inhibitor Si(nPr)(OMe)₃ [trimethoxy(propyl)silane] on bare TiN(100)", "layer": {"each_molecule_binds_by": "Si(nPr)(OMe)₃ → SiC₅H₁₃O₂* + CH₃O*", "molecules_in_the_full_cell": 3, "molecules_per_nm2": 1.7, "note": "The layer is taken as given here, whether or not it would form and last at a process's temperature."}, "notation": "A star marks what is bound to the surface, and an inhibitor's group is written as its formula in square brackets.", "series": [{"series": "Selective deposition: RuO₄ [ruthenium tetroxide] on a layer of Si(nPr)(OMe)₃ [trimethoxy(propyl)silane] on each surface", "what_changes": "the surface"}, {"series": "Selective deposition: each precursor on a layer of Si(nPr)(OMe)₃ [trimethoxy(propyl)silane] on bare TiN(100)", "what_changes": "the precursor"}, {"series": "Selective deposition: RuO₄ [ruthenium tetroxide] on a layer of each inhibitor on bare TiN(100)", "what_changes": "the inhibitor"}], "method": {"slab": "The slab was cut from the bulk crystal, with 4 atomic layers. The lowest 2 are held at the bulk's places. Its pattern was then repeated in a wider cell. Learned potentials proposed the layer's packing. For this record DFT relaxed all but the 80 held atoms of the slab's 238 (Ti₈₀Si₃C₁₈H₄₈N₈₀O₉), in a periodic cell of 13.36 by 13.36 Å at 90° (1.78 nm²) that is 27.5 Å high. Those atoms and that height are the full layer's.", "dft": "Plane-wave PAW DFT, with a cutoff of 540 eV (around which the plane waves fade out), a 2×2 mesh of k-points shifted from Γ by 0.5 and 0.5 of a step, Gaussian smearing of 0.2 eV and a dipole correction. Each gas is one molecule in a box, at the same cutoff. Structures were converged on r²SCAN+rVV10's own forces, to 0.05 eV/Å, or at worst 0.1, unless a doubt says otherwise, by our optimiser, in which a learned potential only chooses the next point. Each energy is then a single point with a search for lower electronic states, magnetic ones included. The values in optB88-vdW and rev-vdW-DF2 are such single points on r²SCAN+rVV10's structures, and not those methods' own minima or saddles.", "search": "The structures were proposed by the potential PET-MAD (PET-MAD-S 1.6, learned from r²SCAN without spin), with D3(BJ) added. For binding, the whole precursor was dropped on the layer from up to 24 starts, and the lowest were briefly annealed with the layer. A reaction's own start counts as bound too, unless the potential's way in to it has a hump that would hinder it. A lower start behind such a hump is noted, or listed as a reaction if it binds by over 1.8 eV. Each search's energies count from the lowest, in DFT, of a few forms of the layer alone, among them any lower one that it had itself made. These reactions were searched, unless a note says otherwise: the sort that is fastest on the clean face and up to two others, at the roomiest places that the layer leaves, and the likeliest of a few sorts of attack on the inhibitor. For each, the precursor was lowered into the layer from up to 24 starts, held with its bonds half made, and annealed. The lowest structures were climbed to saddles, or scanned along those bonds. Where the top was low, the precursor was also drawn back out by stages, to look for a higher point on its way in. DFT then converged the best path's top and its products, but didn't follow the path between them. A saddle has a negative curvature in DFT along the reacting bonds, and may have soft unstable motions besides. Where none was reached, the top is a structure that springs held, without the springs' energy, which can lie above or below the true saddle. Where the way in has a top too, the values are for the one whose free energy at 500 K is estimated to be higher, and each rate takes whichever is higher by its own method and temperature. A second learned potential also annealed some of the best structures, and its structure is used where DFT found that clearly lower. A lower pose or path, or another reaction altogether, may exist.", "warnings": "The optimiser's points go through the program's interface for dynamics, which can warn of a trajectory's energy whenever the search jumps to an unrelated structure. A real change of electronic state at a given structure shows against its single point, and is then listed as a doubt.", "states": "All of these are r²SCAN+rVV10's, unless a key names another method. An atom's number is its place in the cell, and a bonded neighbour is any atom within about 1.3 times the sum of the covalent radii, which at a saddle can be a mere contact. Energies count from the surface before the step, with any arriving gas far away. Atoms' moments are Hirshfeld's. The dipole is the whole cell's, and is positive where its positive end is on top. The room above a site is the mean distance to the inhibitors' nearest heavy atom from points 1.5, 3 and 4.5 Å above it, each counted up to 6 Å. Positions are those of the precursor and the atoms that hold it, with the vacuum along +z.", "rates": "Rates are by transition-state theory, from each named method's energies on r²SCAN+rVV10's structures, with a value for each temperature. The spread is the range of the methods' logarithms. rev-vdW-DF2 and optB88-vdW are close kin, so their agreement shows little. Gases are ideal, with their translation, rigid rotation, symmetry number and spin. Vibrations from the clean face are r²SCAN+rVV10's harmonic ones for the same sort of state without the inhibitor, so they leave out any entropy that crowding takes. Estimated vibrations come from a rule of ours, which turns a gas's rigid motions into soft vibrations and is fitted to calculated ones, so their prefactors are only typical ones. On 919 calculated states, most of them outside that fit, it misses the free energy's thermal part by 12% on average (about 13-fold in a rate at 280 °C), and by far more with bulky ligands, so it's shifted to match a like calculated state where there is one. Every site is taken to cover 0.2 nm², to match the calculated one, to ignore its neighbours and to trap each molecule that strikes it while it's empty. Desorption follows from that by detailed balance. “At once” marks a constant over kT/h, about 10¹³ s⁻¹, where this theory fails and no spread is given. A reaction's rate is how fast an unreacted site is converted for good, if that were its only reaction. A product can fall back until its by-product leaves, or until a further step uses it up, which is assumed to take a second. Only the time that a site spends unreacted is counted, so a rate can exceed that step's. The rate includes the wait for a molecule, so it can't exceed the collisions, and methods that all reach that limit may still differ on the barrier. Tunnelling, other conformers and a weakly bound molecule's free gliding are left out, so the spread isn't the whole error. These are single steps on an ideal face, and not rates of growth."}, "known_errors": ["This method's transition states missed our check against measurements: r²SCAN+rVV10 put 18 of 19, mostly of small molecules on silicon and metals, lower against the gas than experiments do, and was off by 0.38 eV on average (76% of their mean size, or 3.7 decades in a rate at 250 °C), and rev-vdW-DF2 by 0.30 eV (59%). A second check judged r²SCAN+rVV10's mean errors by pass marks that we fixed beforehand. Its measurements are mostly of small molecules, and its desorptions mostly of weakly bound ones, near 200 K. The 55 free-energy barriers to desorption from metals were 22% off, mostly too high, which passes, but is no better than guessing one value for all (rev-vdW-DF2 was 30% off, mostly too low, and misses). Without Au and Ag r²SCAN+rVV10's error is 32%, which would miss. The 31 on bare oxides and graphite were 18% off, which passes (rev-vdW-DF2 was 29% off, and misses). The 20 prefactors of desorption were 1.5 decades off, mostly too high, which only just passes, but is no better than guessing one value for all. The 16 free-energy barriers to a first reaction on metals were 26% off, mostly too low, which misses (rev-vdW-DF2 was 26% off, mostly too low, and misses). The 14 free-energy barriers to a layer's decomposition on metals were 51% off, mostly too high, which misses, and is no better than guessing one value for all (rev-vdW-DF2 was 50% off, and misses). The worst was four times too high, in a perfect layer that left its fragments no free site, and 3 more layers gave no value. The 10 chances that a precursor reacts at a collision were 4.2 decades off, too high in 8, which misses, and is no better than guessing one value for all (rev-vdW-DF2 was 4.0 decades off, too high in 8, and misses). About half of those references are our estimates from the dose that saturates a face, whereas the calculation is for its best site. The 12 chances that H₂ or CH₄ reacts at a collision with a metal were 1.6 decades off, too high in 12, which passes (rev-vdW-DF2 was 1.0 decades off, too high in 10, and passes). The 43 full layers' densities were 27% off, which misses. On metals the outcome was right for 42 of 43 molecules that react on heating, and 18 of 27 that leave whole, which misses. Another 5 of its slowest cases hadn't ended. No rate was checked for a precursor of Mo, Ru or Hf, on a native oxide, or for any precursor on a layer.", "The layer is one packing in a small periodic cell, on an ideal slab, and a missing molecule repeats in every cell. A real layer has a range of gaps, and boundaries and dirt, and can spread aside to make room. A co-reactant can also change it, as by hydrolysing a silane's remaining ligands. So these numbers don't say whether a real film grows. No barrier in a layer has been checked against a measurement.", "Forty cases on layers were searched again, from another seed and with twice the effort. In r²SCAN+rVV10, 76 bound states moved by 0.06 eV on average (5% of the binding), and three were lower by 0.2 to 0.9 eV. 126 reactions' tops moved by 0.15 eV (13% of their mean distance from the gas's level): 12 were lower by 0.2 to 1.3 eV, and 14 higher by 0.2 to 1.0. So the fastest rate at 250 °C moved over a hundredfold on 17 of 75 faces. Both searches share their potentials and their rules for sites, and can miss the same path.", "Outside the rates, energies are electronic ones, extrapolated to no smearing, with no zero-point, thermal or entropy terms and no spin–orbit coupling. They hold for this slab and coverage, and the slab's size wasn't varied for this case.", "These are calculated steps on ideal slabs, and no forecast of whether or where a film grows, even where the methods agree. A rule that we built on such steps called 22 of 50 published cases of selective deposition rightly (44%), where always saying “no selectivity” gets 25."], "on_the_full_layer": {"the_layer_alone": {"room_above_the_roomiest_site_Å": 2.2, "work_function_eV": 1.96, "dipole_e_Å": 0.55}, "binding": {"value": {"quantity": "adsorption energy of the whole precursor, which is negative where it binds", "eV": {"r²SCAN+rVV10": -3.91, "optB88-vdW": -3.39, "rev-vdW-DF2": -3.04}, "agreement": "The slab's 3 methods with dispersion agree on the sign, and span 0.87 eV, or 22% of r²SCAN+rVV10's value."}, "held_by": "bonding of its O to the face's Ti", "shortest_distances_Å": {"its O to the face's Ti": 1.79}, "height_of_its_Ru_above_the_undisturbed_layer's_highest_heavy_atom_Å": -0.6, "bader_charge_of_the_bound_molecule_e": -1.4}, "reactions": [{"sort": "scission of its Ru–O bond", "equation": "RuO₄ → RuO₃* + O*"}], "not_searched": ["No further reaction was searched, since in the learned potential the precursor reacts freely with the face itself."], "note_on_the_rates": "The bound precursor hardly leaves at these temperatures, so its metal is taken up however slowly it then reacts.", "rates": {"celsius": [150, 250, 350], "gas_pressure_Pa": 10, "log10_collisions_with_a_site_per_second": [4.3, 4.3, 4.2], "the_whole_molecule": {"vibrations": "estimated", "entropy_of_adsorption_J_per_mol_K_at_250_C_and_1_bar": -187, "desorption": {"log10_prefactor_per_second_at_250_C": 17.8, "arrhenius_activation_energy_eV_at_250_C": {"r²SCAN+rVV10": 3.88, "rev-vdW-DF2": 3.02, "optB88-vdW": 3.36}, "log10_rate_constant_per_second": {"r²SCAN+rVV10": [-28.5, -19.6, -13.6], "rev-vdW-DF2": [-18.1, -11.3, -6.6], "optB88-vdW": [-22.3, -14.6, -9.4], "spread": [10.4, 8.3, 7.0]}}, "log10_share_of_sites_taken_if_it_did_not_react": {"r²SCAN+rVV10": [0.0, 0.0, 0.0], "rev-vdW-DF2": [0.0, 0.0, 0.0], "optB88-vdW": [0.0, 0.0, 0.0], "spread": [0.0, 0.0, 0.0]}}, "reactions": [{"equation": "RuO₄ → RuO₃* + O*"}]}}, "on_the_layer_with_one_molecule_missing": {"doubts": ["Some of these results are doubtful; see the notes after them."], "the_layer_alone": {"room_above_the_roomiest_site_Å": 4.1, "work_function_eV": 2.07, "dipole_e_Å": 0.46}, "binding": {"notes_on_the_results": {"doubts": ["No sound bound state of the whole precursor was found, but a pose reacted as DFT relaxed it."]}}, "reactions": [{"sort": "scission of its Ru–O bond", "equation": "RuO₄ → RuO₃* + O*", "outcome": "DFT relaxed its product. The proposed top lay beyond that, and DFT found no saddle or crest near it.", "doubts": ["Some of these results are doubtful; see the notes after them."], "values": [{"quantity": "reaction energy with all the products on the surface, from the layer and the gas apart", "eV": {"r²SCAN+rVV10": -9.27, "optB88-vdW": -8.24, "rev-vdW-DF2": -7.74}, "agreement": "The slab's 3 methods with dispersion agree on the sign, and span 1.53 eV, or 17% of r²SCAN+rVV10's value."}], "notes": ["optB88-vdW's values are less sure, since the program warned of the layer alone (density in vacuum).", "rev-vdW-DF2's values are less sure, since the program warned of the layer alone (density in vacuum)."], "states": [{"state": "the products on the surface", "energy_eV": -9.27, "lengths_Å": {"Ru213–O215": 2.07, "O215–Ti130": 1.75}, "height_of_its_Ru_above_the_undisturbed_layer's_highest_heavy_atom_Å": -2.5, "bonded_neighbours_Å": {"Ti130": "O215 1.75, N154 2.08, N148 2.14, N153 2.17, N160 2.21, N110 2.46", "Ru213": "N160 1.99, O214 2.03, O216 2.03, O217 2.06, O215 2.07", "O215": "Ti130 1.75, Ru213 2.07"}, "bader_charges_e": {"Ti130": 2.02, "Ru213": 1.22, "O215": -1.03}, "work_function_eV": 2.71, "dipole_e_Å": -0.19}], "positions_Å": {"the products on the surface": "N110 5.34 9.35 10.24; Ti124 1.33 10.72 12.68; Ti125 3.99 12.07 12.68; Ti129 2.66 7.99 12.67; Ti130 5.42 9.35 12.69; N148 6.04 11.36 12.33; N153 4.70 7.33 12.33; N154 7.36 8.68 12.37; N160 3.35 10.01 12.31; Ru213 3.33 10.16 14.29; O214 1.40 10.78 14.44; O215 5.27 9.46 14.43; O216 3.96 12.08 14.44; O217 2.68 8.20 14.40"}, "notes_on_the_results": {"doubts": ["No top was located before its product, and none is given. A constrained structure beyond that product stands in for one in its rates, which would be about the same without it.", "Bonds that the equation doesn't show have changed in the products on the surface (Ru213–O214, Ru213–O216 and Ru213–O217 parted), and its energy includes that."]}}, {"sort": "the reaction of a pose as DFT relaxed it", "equation": "RuO₄ → its products* (Ru–O parted)", "outcome": "A pose that the learned potential had reached from the gas, with springs keeping the precursor whole, reacted as DFT relaxed it. No barrier before that pose was searched for.", "doubts": ["Some of these results are doubtful; see the notes after them."], "values": [{"quantity": "reaction energy with all the products on the surface, from the layer and the gas apart", "eV": {"r²SCAN+rVV10": -9.31, "optB88-vdW": -8.28, "rev-vdW-DF2": -7.79}, "agreement": "The slab's 3 methods with dispersion agree on the sign, and span 1.52 eV, or 16% of r²SCAN+rVV10's value."}], "notes": ["optB88-vdW's values are less sure, since the program warned of the products on the surface and the layer alone (density in vacuum).", "rev-vdW-DF2's values are less sure, since the program warned of the products on the surface and the layer alone (density in vacuum)."], "states": [{"state": "the products on the surface", "energy_eV": -9.31, "height_of_its_Ru_above_the_undisturbed_layer's_highest_heavy_atom_Å": -2.5, "bonded_neighbours_Å": {"Ru213": "N160 1.99, O217 2.03, O214 2.03, O215 2.07, O216 2.07"}, "bader_charges_e": {"Ru213": 1.23}, "work_function_eV": 2.76, "dipole_e_Å": -0.24}], "notes_on_the_results": {"doubts": ["The program warned of the electronic state or energy of the products on the surface (density in vacuum)."]}}], "not_searched": ["No further reaction was searched, since in the learned potential the precursor reacts freely with the face itself."], "rates": {"celsius": [150, 250, 350], "gas_pressure_Pa": 10, "log10_collisions_with_a_site_per_second": [4.3, 4.3, 4.2], "reactions": [{"equation": "RuO₄ → RuO₃* + O*", "note": "A constrained structure stands in for its transition state, so its rate is rough.", "vibrations": "from the clean face", "log10_chance_that_a_colliding_molecule_reacts_before_it_leaves": {"r²SCAN+rVV10": [0.0, 0.0, 0.0], "rev-vdW-DF2": [0.0, 0.0, 0.0], "optB88-vdW": [0.0, 0.0, 0.0], "spread": [0.0, 0.0, 0.0]}, "log10_rate_per_site_per_second_if_it_were_the_only_reaction": {"r²SCAN+rVV10": [4.3, 4.3, 4.2], "rev-vdW-DF2": [4.3, 4.3, 4.2], "optB88-vdW": [4.3, 4.3, 4.2], "spread": [0.0, 0.0, 0.0]}}, {"equation": "RuO₄ → its products* (Ru–O parted)", "note": "No barrier was found on the path to its product, so its rate is an upper limit.", "vibrations": "estimated", "log10_rate_per_site_per_second_if_it_were_the_only_reaction": {"r²SCAN+rVV10": [4.3, 4.3, 4.2], "rev-vdW-DF2": [4.3, 4.3, 4.2], "optB88-vdW": [4.3, 4.3, 4.2], "spread": [0.0, 0.0, 0.0]}}]}, "notes_on_the_results": {"doubts": ["The program warned of the electronic state or energy of the layer alone (density in vacuum)."]}}, "run_times": ["annealing of the layer with the learned potential PET-MAD and D3(BJ), 2 runs (212 to 238 atoms): 509 to 631 s each on 16 vCPUs (Intel Xeon).", "search for the precursor's poses on the layer with the learned potential PET-MAD and D3(BJ), 2 runs (217 to 243 atoms): 1,026 to 1,047 s each on 16 vCPUs (Intel Xeon).", "search for the precursor's reaction in the layer with the learned potential PET-MAD and D3(BJ), 2 runs (217 to 243 atoms): 3,630 to 5,271 s each on 16 vCPUs (Intel Xeon).", "r²SCAN+rVV10 relaxation of a molecule in the DFT code, with the learned potential PET-MAD choosing the steps (5 atoms): 27 s on 8 vCPUs (AMD EPYC).", "r²SCAN+rVV10 single point of a molecule in the DFT code, with a search for lower electronic states (5 atoms): 35 s on 8 vCPUs (AMD EPYC).", "r²SCAN+rVV10 relaxation, with the learned potential PET-MAD choosing the steps, 10 runs (212 to 243 atoms): 87 to 2,880 s each on 16 vCPUs (AMD EPYC, Intel Xeon).", "anneals by molecular dynamics, and relaxations with a learned potential, and not DFT, 3 runs (217 to 243 atoms): 202 to 217 s each on one shared H100.", "r²SCAN+rVV10 single point, with a search for lower electronic states, 8 runs (212 to 243 atoms): 990 to 7,214 s each on 16 vCPUs (AMD EPYC, Intel Xeon).", "r²SCAN+rVV10 relaxation, with the learned potential PET-MAD choosing the steps (243 atoms): 1,303 s on 32 vCPUs (Intel Xeon).", "r²SCAN+rVV10 single point, with a search for lower electronic states, 3 runs (217 to 243 atoms): 522 to 673 s each on 32 vCPUs (AMD EPYC, Intel Xeon).", "r²SCAN+rVV10 search for a saddle in the DFT code, with the learned potential PET-MAD choosing the steps, 2 runs (217 to 243 atoms): 2,725 to 9,754 s each on 16 vCPUs (AMD EPYC, Intel Xeon).", "r²SCAN+rVV10 search for a saddle in the DFT code, with the learned potential PET-MAD choosing the steps, 2 runs (217 to 243 atoms): 2,109 to 3,545 s each on 32 vCPUs (AMD EPYC, Intel Xeon).", "rev-vdW-DF2 single point, with a search for lower electronic states, 5 runs (212 to 243 atoms): 581 to 2,373 s each on 16 vCPUs (AMD EPYC, Intel Xeon).", "optB88-vdW single point, with a search for lower electronic states, 5 runs (212 to 243 atoms): 520 to 1,128 s each on 16 vCPUs (AMD EPYC, Intel Xeon).", "rev-vdW-DF2 single point of a molecule in the DFT code, with a search for lower electronic states (5 atoms): 14 s on 8 vCPUs (AMD EPYC).", "optB88-vdW single point of a molecule in the DFT code, with a search for lower electronic states (5 atoms): 13 s on 8 vCPUs (AMD EPYC).", "rev-vdW-DF2 single point, with a search for lower electronic states, 3 runs (217 to 243 atoms): 364 to 550 s each on 32 vCPUs (AMD EPYC, Intel Xeon).", "optB88-vdW single point, with a search for lower electronic states, 3 runs (217 to 243 atoms): 302 to 502 s each on 32 vCPUs (AMD EPYC, Intel Xeon)."]}